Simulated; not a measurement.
{"formula": "C12H18MoN6O3", "space_group": "R-3", "property": "refractive index and optical absorption", "method": {"name": "r²SCAN+rVV10 by independent particles, moved to HSE06's gap, without excitons, local fields, phonons or spin–orbit coupling", "program": "dft", "known_error": "In our tests on three crystals of molecules or rare-gas atoms the refractive index was 6 to 9% too high, partly because their relaxed cells are denser than the measured ones."}, "notes": ["The onsets rest on HSE06's gap, which is too narrow in such crystals, and leave out excitons, which lower a real edge and so take back much of that error, or reverse it. In our two tests, that gap lay 0.3 and 0.4 eV above the measured edge of absorption.", "Coordinates of k are in the reciprocal axes of the conventional cell.", "The remaining notes are on the crystal's structure and ground state.", "In a crystal of molecules, the gap in r²SCAN+rVV10 was typically 35 to 45% narrower than by G₀W₀ in our tests."], "structure": {"cell": {"a": 11.027, "c": 19.98}, "sites": [["Mo", "6c", 0, 0, 0.2162], ["C", "18f", 0.0103, 0.4795, 0.7162], ["C", "18f", 0.0463, 0.7697, 0.1357], ["C", "18f", 0.0373, 0.2039, 0.0806], ["C", "18f", 0.0576, 0.8254, 0.4037], ["O", "18f", 0.0832, 0.9154, 0.7494], ["N", "18f", 0.0341, 0.4429, 0.2483], ["N", "18f", 0.0793, 0.9031, 0.1346], ["H", "18f", -0.0074, 0.525, 0.0738], ["H", "18f", 0.0226, 0.3073, 0.8286], ["H", "18f", 0.0451, 0.5768, 0.3282], ["H", "18f", 0.071, 0.8614, 0.9323], ["H", "18f", 0.0518, 0.8601, 0.3533], ["H", "18f", 0.0778, 0.9088, 0.4393]], "relaxed_in": "r²SCAN+rVV10", "starting_structure": "a measured one from the Crystallography Open Database"}, "values": {"refractive_index_at_long_wavelengths": 1.79, "electronic_permittivity": 3.21, "refractive_index_at_589_nm": 1.83, "refractive_index_at_589_nm_by_polarisation": {"across c": 1.86, "along c": 1.76}, "birefringence_at_long_wavelengths": 0.095, "birefringence_at_589_nm": 0.106, "abbe_number": 30, "onset_of_direct_absorption_at_1_per_μm_eV": 4.95, "onset_above_band_gap_eV": 0.04, "onset_of_direct_absorption_at_10_per_μm_eV": 5.38, "direct_absorption_at_589_nm_per_μm": 0, "efficiency_of_an_ideal_solar_cell_0.5_μm_thick_by_direct_absorption_percent": 0.0}, "ground_state": {"method": "r²SCAN+rVV10", "program": "dft", "energy_above_hull_meV_per_atom": 179, "magnetic_order": "none"}, "notes_on_the_results": {"notes": ["Every transition is moved up by 0.85 eV, which makes the least direct gap 4.95 eV, as in HSE06. The band gap in HSE06 is 4.91 eV, and without phonons nothing is absorbed between the two.", "The transition across r²SCAN+rVV10's least direct gap, at a point near k = (0.2, −0.17, 1.37), is weak: its Kane energy 2|p|²/m is 0.06 eV, as a mean over polarisations (0.09 across c and 0.01 along c). Several states lie at each end, and the Kane energy is summed over those at one end. The first transition at that point whose mean Kane energy is 1 eV or more lies 0.50 eV higher.", "Some polarisation reaches 1 per μm at 4.95 eV, and at 5.30 eV all of them do, a spread of 0.35 eV. By axis, it is first reached at 4.95 eV across c and 5.30 eV along c.", "Up to 12 eV, the mean ε₂, smoothed by 0.1 eV, has peaks of 3.9 at 5.8 eV, 4.0 at 7.1 eV, 2.8 at 8.4 eV and 2.8 at 9.9 eV.", "The remaining notes are on the crystal's structure and ground state.", "Its volume ends 7% smaller than in the measured structure from which it began. The calculation leaves out thermal and zero-point expansion."]}, "run_times": {"this_property": ["HSE06 single point with band energies (80 atoms, 9 k-points, bands at 4 k-points): 82 s on 16 vCPUs (Intel Xeon).", "r²SCAN+rVV10 single point with independent-particle optics (80 atoms, 3×3×3 k-mesh, 317 bands, k·p interpolation between the k-points): 69 s on 16 vCPUs (Intel Xeon).", "r²SCAN+rVV10 single point with independent-particle optics (80 atoms, 3×3×3 k-mesh, 1 k-point for the optics, 126 empty bands): 44 s on 16 vCPUs (Intel Xeon).", "Together these used 52 vCPU-minutes."]}}